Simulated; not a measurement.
{"formula": "SnO", "space_group": "P4/nmm", "property": "a dopant's or impurity's charge states, levels and formation energy", "of": {"defect": "Er on Sn's site"}, "series": ["Guests on Sn's site in SnO (P4/nmm)", "Er on Sn's site in different crystals"], "results": {"r²SCAN+rVV10": {"method": {"name": "r²SCAN+rVV10 supercell at one k-point, searched from several starting structures in PBEsol, corrected for its size, and set against HSE06's band edges, with the energies of the states that are stable or nearly so from a larger supercell of 100 atoms at four k-points, with the 4f electrons of Er held in the core, as many as Er³⁺ has", "program": "VASP 6.6.1 for the supercells and the alignment of the band edges, and our DFT code for the host's permittivities, gap in HSE06 and competing phases, with our own scripts for the search, the relaxations and the size correction", "known_error": "As it's run here, 16 levels of single donors were 0.12 eV from measured ones on average, or 39% of their mean depth. It gave no value for 4 more, which may be the harder ones. For impurities of all sorts it missed our pass mark in Ge, since it lacked over a fifth of the levels and it often mistook the change from one guest to another: 29 levels were 24% of the gap off on average, and mostly too high. The tests of the method as it's run here weren't blind: the calculation, and our rules for which values count, were refined after results on those cases had been seen, though nothing was fitted to them. With earlier builds and no larger supercell, a blind test missed our pass mark on 20 donors, whose depths were 0.15 eV from measured ones on average (75% of the mean depth). Any level at which the 4f shell of Er gains or loses an electron is missing, and so is any charge that needs one. Formation energies were checked only for 8 interstitial 3d metals in Si, and were 0.43 eV (16%) from measured ones on average, and mostly too low.", "formation_energies": "They are VASP's, all raised by 0.27 eV, which is our DFT code's difference from it on single points at a charge of +1, each with its own elements. That is because VASP's PAW files here are lighter."}, "values": {"host_band_gap_in_HSE06_eV": 0.27, "stable_charges": [1, 0], "further_charges_may_be_stable": true, "transition_levels": [{"charges": "+1/0", "rests_on": "a hydrogen-like model with r²SCAN's band mass", "above_valence_band_eV": 0.26, "below_conduction_band_eV": 0.01, "kind": "shallow donor"}], "formation_energy_with_fermi_level_at_valence_band_top_eV": {"+1": 1.78, "0": 2.04}, "formation_energy_with_fermi_level_in_mid_gap_eV": 1.91, "growth_for_these_energies": {"favours_the_defect": "most", "chemical_potentials_from_elements_at_0_K_eV": {"Er": -5.68, "Sn": 0.0}, "in_equilibrium_with": ["the phases into which the crystal would decompose, in its place", "elemental Sn", "solid SnO₂ from the Materials Project", "solid Er₂Sn₂O₇ from the Materials Project"]}}, "bader_charges": {"method": "Bader's partition of r²SCAN+rVV10's density in our DFT code, on VASP's structures and spins, in units of e. They are usually much smaller than formal charges.", "by_the_cell's_charge": {"+1": {"guest": 2.07, "atom_that_it_replaces": 1.33, "nearest_neighbours": [{"element": "O", "count": 4, "mean_charge": -1.35, "in_the_perfect_crystal": -1.33}]}}}, "second_code": {"method": "Our DFT code repeated the stable states in r²SCAN+rVV10 as single points on VASP's structures and spins, with its own PAW files and its own energies of the elements. It then searched each for a lower electronic state, with the spin free and the atoms held. The structures, the band edges, any change in a larger supercell and any hydrogen-like estimate are taken from the first calculation, so those aren't checked.", "formation_energy_from_the_elements_in_mid_gap": {"VASP_eV": -4.04, "dft_eV": -3.77, "difference_as_percent": 6.7}, "search_by_charge": {"+1": "It found no state more than 0.05 eV lower."}}}, "HSE06": {"method": {"name": "HSE06 supercell at one k-point, with the atoms relaxed from where r²SCAN+rVV10 left them after a search in PBEsol, and corrected for its size, with r²SCAN+rVV10's changes of energy in a larger supercell of 100 atoms at four k-points, with the 4f electrons of Er held in the core, as many as Er³⁺ has", "program": "Our DFT code, after the semilocal runs in VASP 6.6.1, with our own scripts for the search, the relaxations and the size correction", "known_error": "As it's run here, 19 levels of single donors were 0.10 eV from measured ones on average, or 32% of their mean depth. It gave no value for 1 more, which may be the harder ones. For impurities of all sorts it missed our pass mark in Ge, since it lacked over a fifth of the levels and it often mistook the change from one guest to another: 30 levels were 24% of the gap off on average, and mostly too high. The tests of the method as it's run here weren't blind: the calculation, and our rules for which values count, were refined after results on those cases had been seen, though nothing was fitted to them. With an earlier build of VASP, no larger supercell and the atoms held, a blind test missed our pass mark on 20 donors, whose depths were 0.13 eV from measured ones on average (59% of the mean depth). Any level at which the 4f shell of Er gains or loses an electron is missing, and so is any charge that needs one."}, "values": {"host_band_gap_eV": 0.33, "stable_charges": [1, 0], "further_charges_may_be_stable": true, "transition_levels": [{"charges": "+1/0", "rests_on": "a hydrogen-like model with r²SCAN's band mass", "above_valence_band_eV": 0.32, "below_conduction_band_eV": 0.01, "kind": "shallow donor"}]}}, "DD-RSH-CAM": {"method": {"name": "DD-RSH-CAM supercell at one k-point, with the atoms relaxed from where r²SCAN+rVV10 left them after a search in PBEsol, and corrected for its size, with r²SCAN+rVV10's changes of energy in a larger supercell of 100 atoms at four k-points, with the 4f electrons of Er held in the core, as many as Er³⁺ has", "program": "Our DFT code, after the semilocal runs in VASP 6.6.1, with our own scripts for the search, the relaxations and the size correction", "known_error": "As it's run here, 20 levels of single donors were 0.15 eV from measured ones on average, or 50% of their mean depth, and mostly too deep. For impurities of all sorts it missed our pass mark in Ge, since it lacked over a fifth of the levels and it often mistook the change from one guest to another: 30 levels were 23% of the gap off on average, and mostly too high. The tests of the method as it's run here weren't blind: the calculation, and our rules for which values count, were refined after results on those cases had been seen, though nothing was fitted to them. With an earlier build of VASP, no larger supercell and the atoms held, a blind test missed our pass mark on 17 donors, whose depths were 0.19 eV from measured ones on average (79% of the mean depth). Any level at which the 4f shell of Er gains or loses an electron is missing, and so is any charge that needs one."}, "values": {"host_band_gap_eV": 0.56, "stable_charges": [1, 0], "further_charges_may_be_stable": true, "transition_levels": [{"charges": "+1/0", "rests_on": "a hydrogen-like model with r²SCAN's band mass", "above_valence_band_eV": 0.55, "below_conduction_band_eV": 0.01, "kind": "shallow donor"}]}}}, "agreement": "The functionals r²SCAN+rVV10, HSE06 and DD-RSH-CAM agree that this defect can turn positive (a donor level), and that it is stable at a charge of +1 and 0. A level counts here however deep it is, and needn't dope the crystal. Further charges may be stable in each. The one level that can be compared is (+1/0): r²SCAN+rVV10, HSE06 and DD-RSH-CAM make it shallow by the same hydrogen-like model, and differ by 2% of the gap. These results aren't independent: the hybrids start from r²SCAN+rVV10's structures and spins, or from each other's, and try no other charge, and r²SCAN+rVV10 takes HSE06's band edges.", "formation_energy_from_the_elements_in_mid_gap": {"about": "The guest comes from its element at 0 K, and any atom that it replaces returns to its own, so no compound limits their chemical potentials. The Fermi level is in the middle of HSE06's gap, and each method has its own lowest charge there. The elements have r²SCAN's structures and magnetic orders in each method, but for weak moments and moves worth under 0.05 eV, and any change that r²SCAN found in a larger supercell is added in each. Unless it's noted otherwise, the r²SCAN and rev-vdW-DF2 values are VASP's, shifted by our DFT code's difference from it on single points in r²SCAN. The HSE06 value comes from the same code and supercells as its levels, with no dispersion forces. The rev-vdW-DF2 value comes from single points in VASP on r²SCAN's structures and spins, at each charge within 0.5 eV of the lowest in r²SCAN. HSE06's and rev-vdW-DF2's formation energies haven't been checked against measurements. The shift of VASP's values is 0.27 eV upwards. The 4f electrons of Er are held in the core, in the metal too, which may move all these values alike by some tenths of an eV.", "r²SCAN+rVV10": {"program": "VASP, shifted towards our DFT code", "charge": 1, "energy_eV": -3.77}, "HSE06": {"program": "our DFT code", "charge": 1, "energy_eV": -3.84, "by_charge_with_fermi_level_at_valence_band_top_eV": {"+1": -4.0}}, "rev-vdW-DF2": {"program": "VASP, shifted towards our DFT code", "charge": 1, "energy_eV": -3.19}, "agreement": {"on_the_sign": "they agree", "spread_eV": 0.65, "spread_as_percent_of_the_mean_size": 18}}, "explaining_quantities": {"about": "These are for the first supercell, and the charges that came out stable, except those whose energy is only an estimate. Each functional relaxes from the last one's structure, and stops once it's predicted to gain under 8 meV more (16 in r²SCAN, after its first step), so distances may be a few hundredths of an Å off its own minimum, or still the last one's. One k-point can split bonds that should be equal, by as much as 6% for a soft centre in a narrow gap, and so a splitting of that size doesn't show a real distortion. A guest's move off its site may be false too. Orbitals are Kohn–Sham ones at the supercell's one k-point, which misses the band edges, and count from that functional's own valence-band top with no correction for the cell's charge, so they aren't transition levels. The nearest atoms needn't all be bonded.", "host_band_edges_on_r²SCAN+rVV10's_structure_with_the_mean_potentials_aligned": {"r²SCAN+rVV10": {"valence_band_top_eV": 0.0, "conduction_band_bottom_eV": 0.03}, "HSE06": {"valence_band_top_eV": -0.16, "conduction_band_bottom_eV": 0.11}}, "host_static_permittivity_in_r²SCAN_principal_values": [12.6, 22.2, 22.2], "r²SCAN+rVV10": {"moments_and_shares": "within VASP's atomic spheres", "nearest_atoms_of_the_replaced_atom_Å": {"O": [2.22, 2.22, 2.22, 2.22]}, "by_charge": {"+1": {"no_atom_moved_in_this_functional": true, "nearest_atoms_Å": {"O": [2.17, 2.17, 2.17, 2.17]}, "guest_off_its_site_Å": 0.1, "largest_move_of_a_host_atom_Å": 0.17, "the_cell's_moment_μB": 0, "highest_filled_orbital": {"eV": -0.41, "percent_on_the_guest": 2}, "lowest_empty_orbital": {"eV": 0.81, "percent_on_the_guest": 19}}}}, "HSE06": {"moments_and_shares": "Hirshfeld's and Voronoi's, in our DFT code", "nearest_atoms_of_the_replaced_atom_Å": {"O": [2.21, 2.21, 2.21, 2.21]}, "by_charge": {"+1": {"nearest_atoms_Å": {"O": [2.2, 2.21, 2.21, 2.21]}, "guest_off_its_site_Å": 0.06, "largest_move_of_a_host_atom_Å": 0.17, "the_cell's_moment_μB": 0, "highest_filled_orbital": {"eV": -0.46, "percent_on_the_guest": 2}, "lowest_empty_orbital": {"eV": 1.19, "percent_on_the_guest": 14}}}}, "DD-RSH-CAM": {"moments_and_shares": "Hirshfeld's and Voronoi's, in our DFT code", "nearest_atoms_of_the_replaced_atom_Å": {"O": [2.2, 2.2, 2.2, 2.2]}, "by_charge": {"+1": {"nearest_atoms_Å": {"O": [2.19, 2.2, 2.2, 2.2]}, "guest_off_its_site_Å": 0.04, "largest_move_of_a_host_atom_Å": 0.17, "the_cell's_moment_μB": 0, "highest_filled_orbital": {"eV": -0.45, "percent_on_the_guest": 2}, "lowest_empty_orbital": {"eV": 1.42, "percent_on_the_guest": 14}}}}}, "structure": {"host": {"relaxed_in": "r²SCAN+rVV10", "relaxed_by": "our DFT code", "origin_choice": 2, "cell": {"a": 3.795, "c": 4.767}, "sites": [["Sn", "2c", 0.25, 0.25, 0.2403], ["O", "2a", 0.75, 0.25, 0]], "starting_structure": "a measured one from the Crystallography Open Database"}, "defect_in_r²SCAN+rVV10": {"supercell_vectors_Å": [[7.589, -3.795, 4.767], [3.795, 7.589, -4.767], [-3.795, 7.589, 4.767]], "the_16_nearest_atoms_from_the_guest_by_charge_Å": {"+1": [["O", 1.91, -0.01, -1.02], ["O", -1.92, 0.02, -1.01], ["O", -0.01, -1.92, -1.01], ["O", 0.02, 1.92, -1.01], ["Sn", -1.92, -1.91, -2.18], ["Sn", 1.91, 1.89, -2.21], ["Sn", 1.9, -1.9, -2.21], ["Sn", -1.9, 1.92, -2.21], ["Sn", 1.82, 1.82, 2.62], ["Sn", 1.82, -1.83, 2.63], ["Sn", -1.84, -1.82, 2.63], ["Sn", -1.86, 1.83, 2.64], ["Sn", 3.82, -0.01, 0.1], ["Sn", 0.0, -3.84, 0.08], ["Sn", -3.84, 0.03, 0.08], ["Sn", 0.02, 3.85, 0.06]]}}}, "notes": {"on all the methods": ["Charges from +1 to −1 were calculated, in a supercell of 48 atoms whose images lie 9.7 Å apart. There, at one mean-value k-point, away from Γ, VASP relaxed eleven defect structures with PBEsol, and then, with r²SCAN+rVV10, the best at each charge that the defect held. A relaxation stops, often at its first step in the second functional, once it is predicted to gain under 4 meV more in the first or 8 meV in the second (16 after its first step), and that gain is counted. One that runs out of steps may have up to 50 meV left. The size correction (after Kumagai and Oba) uses a static permittivity of 13 to 22 by axis. That permittivity may not be converged. Of the structures in PBEsol, 4 began from random distortions, at a charge of +1. Where PBEsol left other forms near the best there, the lowest few were relaxed in r²SCAN+rVV10 too. That stage found no clearly lower state that is counted.", "The 4f electrons of Er are held in the core, so any band edge, level or trapping that they would bring is left out. At a charge of −1 the extra electrons spread widely from each of the search's usual starting structures that settled in PBEsol, whose conduction band lies too low. So two distorted starting structures were relaxed again at a k-point where that band lies 0.36 eV higher. None gave a settled structure with those electrons localised in the gap. A DX centre isn't ruled out.", "With so narrow a gap in r²SCAN the bands are far from parabolic, so the band mass is rough, and so is a shallow level's depth.", "Only the nearest neighbours are listed, so longer bonds may be left out.", "Every value leaves out spin–orbit coupling.", "The host was relaxed with its symmetry kept. On a coarser k-mesh that both codes took, VASP's gap with the supercell's PAW files differs from our DFT code's in HSE06 by +0.017 eV (+6.2%), and in DD-RSH-CAM by +0.030 eV (+8.4%).", "DD-RSH-CAM's share of exact exchange comes from the electronic permittivity in r²SCAN, and wasn't made self-consistent. Fitted to the screening in the random-phase approximation on r²SCAN's bands, its inverse range is 1.30 Å⁻¹.", "The search can still miss a lower structure. In 91 settled defects of a random sample, twelve further random starting structures at each charge that they held lowered the least energy at some Fermi level by over 0.1 eV in 11, in r²SCAN's first supercell. The median of those falls was 0.4 eV (17% of the gap), and the largest 1.9 eV. Counting unstable charges too, 27 of 424 states fell by over 0.1 eV. This record's values include no such further random structures.", "To scale any error here, 0.1 eV is 37% of this crystal's gap in HSE06. The tests and other runs of ours that the methods' notes cite mostly used earlier builds of the programs."], "on r²SCAN+rVV10": ["Aligned by the mean electrostatic potential, HSE06's valence-band top lies 0.16 eV below r²SCAN+rVV10's, and its conduction-band bottom 0.08 eV above r²SCAN+rVV10's, whose gap is 0.03 eV with the supercell's settings. Since its bands meet or nearly do, r²SCAN+rVV10's edges needn't be the same states as HSE06's, so whatever rests on them is rough. Unless it is said below, a deep level stays put while those edges move, so its depth changes by that edge's shift.", "With r²SCAN+rVV10, VASP also relaxed the states that are stable or nearly so in a larger supercell, of 100 atoms whose images lie 12.3 Å apart, and corrected them likewise. That changed their energies by +0.09 eV at +1. In that cell they and the perfect crystal were last relaxed with four k-points in place of one, which by itself changed their energies by up to 0.03 eV. The results include those changes, while the structures are the first cell's. Any other charge takes the change of the nearest one that was repeated. Counting from the valence-band top, the first cell alone gave (+1/0) shallow, about 0.011 eV from the conduction-band bottom by a hydrogen-like model.", "The level (+1/0) is shallow: no deeper state of its electron was found by a search that began in PBEsol, and a hydrogen-like model with a calculated band mass of 0.28 free-electron masses binds it by roughly 0.011 eV.", "At a charge of +1, it has 4 O at 2.17 Å, where Sn had 4 O at 2.22 Å.", "These energies put the crystal 40 meV per atom above its competing phases of other formulas, so it is taken as level with them, which narrows the chemical potentials' range or fixes them.", "With the Fermi level at the valence-band top, the formation energy is 3.71 eV at a charge of −1. By these runs that charge is never stable, and in a larger cell the defect may not keep it.", "O₂ is taken as no richer than at 1000 K and 1 bar, and all else is at 0 K.", "The chemical potentials rest on energies at 0 K in r²SCAN+rVV10, by our DFT code, of the elements, the host and any competing phases, each relaxed within its symmetry and searched for lower magnetic states in small cells. Those phases were picked from lists of known and predicted crystals by earlier calculations and learned potentials' estimates, so one may have been missed. Unmeasured cells that seem to be only the host with a little of the guest weren't counted.", "In our DFT code's runs too the 4f electrons of Er were held in the core, which can put a potential that is counted from the metal some tenths of an eV off."], "on HSE06": ["Our DFT code then relaxed the perfect cell and three of the defect's structures in HSE06, on the same lattice but without dispersion forces. The perfect cell's atoms moved by up to 0.02 Å, which gained 0.05 eV, and the defect's structures were given the same moves beforehand. The valence-band top and the gap of 0.33 eV are HSE06's by our DFT code for the crystal's own cell, whose atoms were relaxed likewise, but on a k-mesh and with its symmetry kept. That widened the gap by 0.06 eV.", "At each structure's end our DFT code searched for a lower electronic state, with the net spin free. The atoms were held in that search, so it can miss a state that is lower only once they have moved. For the states that count it found none more than 0.03 eV lower.", "With r²SCAN+rVV10, VASP also relaxed the states that are stable or nearly so in a larger supercell, of 100 atoms whose images lie 12.3 Å apart, and corrected them likewise. That changed their energies by +0.09 eV at +1. In that cell they and the perfect crystal were last relaxed with four k-points in place of one, which by itself changed their energies by up to 0.03 eV. HSE06 wasn't run in that cell, and its energies at those charges are given the same changes. Any other charge takes the change of the nearest one that was repeated.", "As the Fermi level rises through the gap, the defect's charge goes from +1 to 0. (+1/0) is shallow: no deeper state of its electron was found, and a hydrogen-like model with a calculated band mass of 0.28 free-electron masses binds it by roughly 0.011 eV. No negative state was found to be stable in the gap.", "Counting from the valence-band top, the study from r²SCAN+rVV10's energies, in HSE06's gap of 0.27 eV on r²SCAN's structure, has (+1/0) shallow, about 0.011 eV from the conduction-band bottom by a hydrogen-like model.", "At a charge of +1, it has 4 O at 2.21 Å, where Sn had 4 O at 2.21 Å.", "The defect's own relaxation in HSE06 gained 0.04 eV at +1, 0.01 eV at 0 and 0.02 eV at −1.", "A shallow level's depth isn't the hybrid's own, since the model takes the mass and permittivity that the study in r²SCAN used."], "on DD-RSH-CAM": ["Our DFT code then relaxed the perfect cell and three of the defect's structures in DD-RSH-CAM, on the same lattice but without dispersion forces. The perfect cell's atoms moved by up to 0.03 Å, which gained 0.26 eV, and the defect's structures were given the same moves beforehand. The valence-band top and the gap of 0.56 eV are DD-RSH-CAM's by our DFT code for the crystal's own cell, whose atoms were relaxed likewise, but on a k-mesh and with its symmetry kept. That widened the gap by 0.20 eV. DD-RSH-CAM's share of exact exchange falls from 100% at short range to 13% at long range, which is the inverse of the crystal's electronic permittivity, and is half way between at 0.4 Å.", "At each structure's end our DFT code searched for a lower electronic state, with the net spin free. The atoms were held in that search, so it can miss a state that is lower only once they have moved. For the states that count it found none more than 0.03 eV lower.", "With r²SCAN+rVV10, VASP also relaxed the states that are stable or nearly so in a larger supercell, of 100 atoms whose images lie 12.3 Å apart, and corrected them likewise. That changed their energies by +0.09 eV at +1. In that cell they and the perfect crystal were last relaxed with four k-points in place of one, which by itself changed their energies by up to 0.03 eV. DD-RSH-CAM wasn't run in that cell, and its energies at those charges are given the same changes. Any other charge takes the change of the nearest one that was repeated.", "As the Fermi level rises through the gap, the defect's charge goes from +1 to 0. (+1/0) is shallow: no deeper state of its electron was found, and a hydrogen-like model with a calculated band mass of 0.28 free-electron masses binds it by roughly 0.011 eV. No negative state was found to be stable in the gap (though the crossing (+1/−1) lies only 0.50 eV inside the conduction band).", "Counting from the valence-band top, the study from r²SCAN+rVV10's energies, in HSE06's gap of 0.3 eV, has (+1/0) shallow, about 0.011 eV from the conduction-band bottom by a hydrogen-like model.", "At a charge of +1, it has 4 O at 2.20 Å, where Sn had 4 O at 2.20 Å.", "The defect's own relaxation in DD-RSH-CAM gained 0.07 eV at +1, 0.03 eV at 0 and 0.04 eV at −1.", "A shallow level's depth isn't the hybrid's own, since the model takes the mass and permittivity that the study in r²SCAN used. In our tests on oxides of Zn, Cd or main-group metals, DD-RSH-CAM's gap was usually wider than the measured one, in nine of them by 0.7 eV on average. So this gap may be too wide, and levels may lie nearer one edge or both than is given."]}, "run_times": ["HSE06 single point, with a search for lower states, in our DFT code (48 atoms): 163 s on 8 vCPUs (AMD EPYC).", "HSE06 relaxation, with a search for lower states, in our DFT code, 4 runs (48 atoms): 127 to 492 s each on 8 vCPUs (AMD EPYC, Intel Xeon).", "HSE06 band edges of the host in our DFT code (4 atoms): 5 s on 16 vCPUs (AMD EPYC).", "HSE06 relaxation of the host's own cell in our DFT code (4 atoms): 30 s on 8 vCPUs (Intel Xeon).", "HSE06 band edges of the host in our DFT code (4 atoms): 15 s on 8 vCPUs (AMD EPYC).", "DD-RSH-CAM single point, with a search for lower states, in our DFT code (48 atoms): 249 s on 8 vCPUs (AMD EPYC).", "DD-RSH-CAM relaxation, with a search for lower states, in our DFT code, 4 runs (48 atoms): 233 to 1,410 s each on 8 vCPUs (AMD EPYC, Intel Xeon).", "DD-RSH-CAM band edges of the host in our DFT code (4 atoms): 12 s on 16 vCPUs (AMD EPYC).", "DD-RSH-CAM relaxation of the host's own cell in our DFT code (4 atoms): 20 s on 8 vCPUs (AMD EPYC).", "DD-RSH-CAM band edges of the host in our DFT code (4 atoms): 45 s on 8 vCPUs (Intel Xeon).", "HSE06 single point of a reference in our DFT code, 2 runs (2 atoms): 22 to 30 s each on 8 vCPUs (AMD EPYC).", "r²SCAN+rVV10 single point, with a search for lower states, in our DFT code, 2 runs (48 atoms): 29 to 31 s each on 8 vCPUs (AMD EPYC).", "r²SCAN+rVV10 single point of a reference in our DFT code, 2 runs (2 atoms): 4 to 15 s each on 8 vCPUs (Intel Xeon)."]}